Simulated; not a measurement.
{"formula": "YCo3O6", "space_group": "C2/m", "property": "surface energy and band edges", "of": {"face": "(0 1 0)", "termination": "CoO2, with YCoO2 at 1.40 Å beneath it as cut"}, "method": {"name": "r²SCAN+U (U = 2.3 eV on Co) on a slab, with HSE06 for the band edges that are marked so", "program": "dft", "known_error": "In our tests on ten faces, ionisation energies were on average 0.4 eV off in HSE06 and 0.8 in r²SCAN, and up to 1.1 and 1.7 too low (MgO), and seven faces' affinities 0.3 and 0.4 eV off on average, and up to 0.9 and 1.2; the surface energy is untested. No slab in those tests had a U."}, "notes": ["The slab has no spin, so any moment that Co would take up at the face is left out.", "The band edges are the crystal's own, and leave out the face's states in the gap.", "The cut breaks 15.7 Co–O (1.92 Å) bonds per nm², for the two new faces together.", "With a U, the d or f electrons at a face may have several states, and no other was sought.", "The slab is bare and stoichiometric. A learned potential (PET-OMat) chose its cut and starting positions, from which r²SCAN+U relaxed it, with its middle held. A reconstruction may have been missed.", "The remaining notes are on the crystal's structure and ground state.", "In a compound of low-spin Fe, Co or Ni without moments, the gap in r²SCAN+U can be too wide as well as too narrow."], "caution": "Some of these results are doubtful; see the notes after them.", "structure": {"cell": {"a": 4.877, "b": 8.441, "c": 5.483, "beta": 107.16}, "sites": [["Y", "2a", 0, 0, 0], ["Co", "2d", 0, 0.5, 0.5], ["Co", "4h", 0, 0.1685, 0.5], ["O", "4i", 0.2269, 0, 0.6914], ["O", "8j", 0.2325, 0.335, 0.6935]], "relaxed_in": "r²SCAN+U (U = 2.3 eV on Co)", "starting_structure": "a guess, made by putting other elements into another crystal's structure, and relaxing or resizing it with learned potentials", "slab": {"atoms": 50, "thickness_A": 21.1, "surface_cell": {"a": 4.88, "b": 5.48, "gamma": 107.2}}}, "values": {"surface_energy_J_per_m2": 1.89, "ionisation_energy_eV": 6.58, "electron_affinity_eV": 3.76, "ionisation_energy_hse06_eV": 7.3, "electron_affinity_hse06_eV": 3.13, "gap_at_face_eV": 1.38, "filled_surface_states_above_valence_top_eV": 0.58, "empty_surface_states_below_conduction_bottom_eV": 0.86, "tensile_surface_stress_averaged_over_directions_N_per_m": -0.9, "outer_atoms_move_out_from_slab_middle_A": {"O": -0.04, "Co": -0.11}}, "ground_state": {"method": "r²SCAN+U", "program": "dft", "energy_above_hull_meV_per_atom": 20, "magnetic_order": "none"}, "notes_on_the_results": {"notes": ["The band edges in HSE06 rest on its gap for the crystal, of 4.16 eV. If this gap lies between the filled and the empty d levels of Co, HSE06 may overstate it, since in pyrite it sets such levels over 1 eV farther apart than GW does (Zhang and Jiang, 2021, Front. Chem. 9, 747972)."]}, "run_times": {"this_property": ["The learned potential PET-OMat, first guess at the structure, which DFT may not use (10 atoms): 7 s on 4 vCPUs (Intel Xeon).", "The learned potential PET-OMat, screening and relaxations of candidate slabs, 3 runs (at most 128 atoms): from 53 s (1 face) to 7.4 min (15 faces) on 16 vCPUs (AMD EPYC), summing to 9.6 min.", "r²SCAN+U relaxation in a fixed cell, 6 runs (cell with vacuum): from 13 s (30 atoms, 12 k-points, 6 steps) to 37 s (80 atoms, 6 k-points, 5 steps) on 16 vCPUs (AMD EPYC), summing to 2.2 min.", "r²SCAN+U single point, 5 runs (cell with vacuum): from 17 s (50 atoms, 20 k-points) to 28 s (80 atoms, 9 k-points) on 16 vCPUs (AMD EPYC), summing to 1.8 min.", "r²SCAN+U single point, 7 runs: from 9 s (10 atoms, 108 k-points) to 25 s (30 atoms, 20 k-points, cell with vacuum) on 4 vCPUs (AMD EPYC), summing to 1.9 min.", "r²SCAN+U single point with band energies, 3 runs (cell with vacuum): from 38 s (50 atoms, 20 k-points, bands at 38 k-points) to 58 s (80 atoms, 9 k-points, bands at 20 k-points) on 16 vCPUs (AMD EPYC), summing to 2.5 min.", "r²SCAN+U single point with band energies, 2 runs (10 atoms, bands at 1 k-point): 7 s (63 k-points) and 8 s (100 k-points) on 4 vCPUs (AMD EPYC).", "HSE06 single point with band energies (10 atoms, 100 k-points, bands at 10 k-points): 13 s on 16 vCPUs (AMD EPYC).", "HSE06 single point, 3 runs (cell with vacuum): from 17 s (30 atoms, 9 k-points) to 69 s (50 atoms, 4 k-points) on 16 vCPUs (AMD EPYC), summing to 2.2 min.", "Together these used 5.1 vCPU-hours.", "These runs were for 3 cuts of its faces together."]}}